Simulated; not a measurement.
{"title": "Selective deposition: Ru(tmm)(CO)₃ [tricarbonyl(trimethylenemethane)ruthenium] on a layer of the inhibitor BuCN [pentanenitrile] on bare Ru(0001)", "layer": {"each_molecule_binds_by": "BuCN → C₅H₈N* + ½ H₂", "molecules_in_the_full_cell": 4, "molecules_per_nm2": 2.5, "note": "The layer is taken as given here, whether or not it would form and last at a process's temperature."}, "notation": "A star marks what is bound to the surface, and an inhibitor's group is written as its formula in square brackets.", "series": [{"series": "Selective deposition: Ru(tmm)(CO)₃ [tricarbonyl(trimethylenemethane)ruthenium] on a layer of BuCN [pentanenitrile] on each surface", "what_changes": "the surface"}, {"series": "Selective deposition: each precursor on a layer of BuCN [pentanenitrile] on bare Ru(0001)", "what_changes": "the precursor"}, {"series": "Selective deposition: Ru(tmm)(CO)₃ [tricarbonyl(trimethylenemethane)ruthenium] on a layer of each inhibitor on bare Ru(0001)", "what_changes": "the inhibitor"}], "method": {"slab": "The slab was cut from the bulk crystal, with 4 atomic layers. The lowest 2 are held at the bulk's places. Its pattern was then repeated in a wider cell. Learned potentials proposed the layer's packing. For this record DFT relaxed all but the 50 held atoms of the slab's 156 (Ru₁₀₀C₂₀H₃₂N₄), in a periodic cell of 13.49 by 13.49 Å at 120° (1.57 nm²) that is 27.5 Å high. Those atoms and that height are the full layer's.", "dft": "Plane-wave PAW DFT, with a cutoff of 540 eV (around which the plane waves fade out), a 2×2 mesh of k-points shifted from Γ by 0.5 and 0.5 of a step, Gaussian smearing of 0.2 eV and a dipole correction. Each gas is one molecule in a box, at the same cutoff. Structures were converged on r²SCAN+rVV10's own forces, to 0.05 eV/Å, or at worst 0.1, unless a doubt says otherwise, by our optimiser, in which a learned potential only chooses the next point. Each energy is then a single point with a search for lower electronic states, magnetic ones included. The values in optB88-vdW and rev-vdW-DF2 are such single points on r²SCAN+rVV10's structures, and not those methods' own minima or saddles. The values on a finer k-mesh are single points on the same structures.", "search": "The structures were proposed by the potential PET-MAD (PET-MAD-S 1.6, learned from r²SCAN without spin), with D3(BJ) added. For binding, the whole precursor was dropped on the layer from up to 32 starts, and the lowest were briefly annealed with the layer. A reaction's own start counts as bound too, unless the potential's way in to it has a hump that would hinder it. A lower start behind such a hump is noted, or listed as a reaction if it binds by over 1.8 eV. Each search's energies count from the lowest, in DFT, of a few forms of the layer alone, among them any lower one that it had itself made. These reactions were searched, unless a note says otherwise: up to three sorts with the face itself, at the roomiest places that the layer leaves, and the likeliest of a few sorts of attack on the inhibitor. For each, the precursor was lowered into the layer from up to 32 starts, held with its bonds half made, and annealed. The lowest structures were climbed to saddles, or scanned along those bonds. Where the top was low, the precursor was also drawn back out by stages, to look for a higher point on its way in. DFT then converged the best path's top and its products, but didn't follow the path between them. A saddle has a negative curvature in DFT along the reacting bonds, and may have soft unstable motions besides. Where none was reached, the top is a structure that springs held, without the springs' energy, which can lie above or below the true saddle. Where the way in has a top too, the values are for the one whose free energy at 500 K is estimated to be higher, and each rate takes whichever is higher by its own method and temperature. A second learned potential also annealed some of the best structures, and its structure is used where DFT found that clearly lower. A lower pose or path, or another reaction altogether, may exist.", "warnings": "The optimiser's points go through the program's interface for dynamics, which can warn of a trajectory's energy whenever the search jumps to an unrelated structure. A real change of electronic state at a given structure shows against its single point, and is then listed as a doubt.", "states": "All of these are r²SCAN+rVV10's, unless a key names another method. An atom's number is its place in the cell, and a bonded neighbour is any atom within about 1.3 times the sum of the covalent radii, which at a saddle can be a mere contact. Energies count from the surface before the step, with any arriving gas far away. The dipole is the whole cell's, and is positive where its positive end is on top. The room above a site is the mean distance to the inhibitors' nearest heavy atom from points 1.5, 3 and 4.5 Å above it, each counted up to 6 Å. Positions are those of the precursor and the atoms that hold it, with the vacuum along +z.", "rates": "Rates are by transition-state theory, from each named method's energies on r²SCAN+rVV10's structures, with a value for each temperature. The spread is the range of the methods' logarithms. rev-vdW-DF2 and optB88-vdW are close kin, so their agreement shows little. Gases are ideal, with their translation, rigid rotation, symmetry number and spin. Estimated vibrations come from a rule of ours, which turns a gas's rigid motions into soft vibrations and is fitted to calculated ones, so their prefactors are only typical ones. On 919 calculated states, most of them outside that fit, it misses the free energy's thermal part by 12% on average (about 13-fold in a rate at 280 °C), and by far more with bulky ligands, so it's shifted to match a like calculated state where there is one. For a bulky precursor that is bonded or reacting on an insulator's layer, that shift instead comes from fits of ours to how tightly its structure is held, made on about 4,000 calculated states. With each face left out in turn, they miss those states' thermal part by 5% on average (about threefold in a rate at 250 °C). They're less sure in the most crowded states, and at a top that is no saddle. On a conductor's layer the same fits are used, and are less sure, since they were made on insulators. They're corrected there by half of their mean miss on the clean face, for that precursor or else for others. Every site is taken to cover 0.2 nm², to match the calculated one, to ignore its neighbours and to trap each molecule that strikes it while it's empty. Desorption follows from that by detailed balance. “At once” marks a constant over kT/h, about 10¹³ s⁻¹, where this theory fails and no spread is given. A reaction's rate is how fast an unreacted site is converted for good, if that were its only reaction. A product can fall back until its by-product leaves, or until a further step uses it up, which is assumed to take a second. Only the time that a site spends unreacted is counted, so a rate can exceed that step's. An H atom that splits off an arriving molecule on a metal is assumed not to return. The rate includes the wait for a molecule, so it can't exceed the collisions, and methods that all reach that limit may still differ on the barrier. Tunnelling, other conformers and a weakly bound molecule's free gliding are left out, so the spread isn't the whole error. These are single steps on an ideal face, and not rates of growth."}, "known_errors": ["This method's transition states missed our check against measurements: r²SCAN+rVV10 put 18 of 19, mostly of small molecules on silicon and metals, lower against the gas than experiments do, and was off by 0.38 eV on average (76% of their mean size, or 3.7 decades in a rate at 250 °C), and rev-vdW-DF2 by 0.30 eV (59%). A second check judged r²SCAN+rVV10's mean errors by pass marks that we fixed beforehand. Its measurements are mostly of small molecules, and its desorptions mostly of weakly bound ones, near 200 K. The 55 free-energy barriers to desorption from metals were 22% off, mostly too high, which passes, but is no better than guessing one value for all (rev-vdW-DF2 was 30% off, mostly too low, and misses). Without Au and Ag r²SCAN+rVV10's error is 32%, which would miss. The 31 on bare oxides and graphite were 18% off, which passes (rev-vdW-DF2 was 29% off, and misses). The 20 prefactors of desorption were 1.5 decades off, mostly too high, which only just passes, but is no better than guessing one value for all. The 16 free-energy barriers to a first reaction on metals were 26% off, mostly too low, which misses (rev-vdW-DF2 was 26% off, mostly too low, and misses). The 14 free-energy barriers to a layer's decomposition on metals were 51% off, mostly too high, which misses, and is no better than guessing one value for all (rev-vdW-DF2 was 50% off, and misses). The worst was four times too high, in a perfect layer that left its fragments no free site, and 3 more layers gave no value. The 10 chances that a precursor reacts at a collision were 4.2 decades off, too high in 8, which misses, and is no better than guessing one value for all (rev-vdW-DF2 was 4.0 decades off, too high in 8, and misses). About half of those references are our estimates from the dose that saturates a face, whereas the calculation is for its best site. The 12 chances that H₂ or CH₄ reacts at a collision with a metal were 1.6 decades off, too high in 12, which passes (rev-vdW-DF2 was 1.0 decades off, too high in 10, and passes). The 43 full layers' densities were 27% off, which misses. On metals the outcome was right for 42 of 43 molecules that react on heating, and 18 of 27 that leave whole, which misses. Another 5 of its slowest cases hadn't ended. No rate was checked for a precursor of Mo, Ru or Hf, on a native oxide, or for any precursor on a layer.", "The layer is one packing in a small periodic cell, on an ideal slab, and a missing molecule repeats in every cell. A real layer has a range of gaps, and boundaries and dirt, and can spread aside to make room. A co-reactant can also change it, as by hydrolysing a silane's remaining ligands. So these numbers don't say whether a real film grows. No barrier in a layer has been checked against a measurement.", "Forty cases on layers were searched again, from another seed and with twice the effort. In r²SCAN+rVV10, 76 bound states moved by 0.06 eV on average (5% of the binding), and three were lower by 0.2 to 0.9 eV. 126 reactions' tops moved by 0.15 eV (13% of their mean distance from the gas's level): 12 were lower by 0.2 to 1.3 eV, and 14 higher by 0.2 to 1.0. So the fastest rate at 250 °C moved over a hundredfold on 17 of 75 faces. Both searches share their potentials and their rules for sites, and can miss the same path.", "Outside the rates, energies are electronic ones, extrapolated to no smearing, with no zero-point, thermal or entropy terms and no spin–orbit coupling. They hold for this slab and coverage, and the slab's size wasn't varied for this case.", "These are calculated steps on ideal slabs, and no forecast of whether or where a film grows, even where the methods agree. A rule that we built on such steps called 22 of 50 published cases of selective deposition rightly (44%), where always saying “no selectivity” gets 25."], "on_the_full_layer": {"the_layer_alone": {"room_above_the_roomiest_site_Å": 3.3, "work_function_eV": 3.71, "dipole_e_Å": 1.25}, "binding": {"value": {"quantity": "adsorption energy of the whole precursor, which is negative where it binds", "eV": {"r²SCAN+rVV10": -0.73, "optB88-vdW": -0.85, "rev-vdW-DF2": -0.61, "r²SCAN+rVV10 on a finer k-mesh": -0.73}, "agreement": "The slab's 3 methods with dispersion agree on the sign, and span 0.24 eV, or 33% of r²SCAN+rVV10's value."}, "held_by": "no bond or hydrogen bond, going by distances", "shortest_distances_Å": {"its H to the face's Ru": 3.04}, "height_of_its_Ru_above_the_undisturbed_layer's_highest_heavy_atom_Å": 2.7, "bader_charge_of_the_bound_molecule_e": -0.03}, "reactions": [{"sort": "scission of its Ru–CO bond", "equation": "Ru(tmm)(CO)₃ → Ru(tmm)(CO)₂* + CO*"}, {"sort": "scission of one of its C–H bonds", "equation": "Ru(tmm)(CO)₃ → C₇H₅O₃Ru* + H*, by C–H scission", "outcome": "DFT converged a saddle, which in the learned potential leads from the whole precursor to the products. On the way in between the inhibitors, the potential found no hump that lay above both its own top of the reaction and a level 1.1 eV under the gas.", "values": [{"quantity": "energy of the saddle, from the layer and the gas apart", "eV": {"r²SCAN+rVV10": 0.36, "optB88-vdW": 0.4, "rev-vdW-DF2": 0.6, "r²SCAN+rVV10 on a finer k-mesh": 0.37}, "agreement": "The slab's 3 methods with dispersion agree on the sign, and span 0.24 eV, or 67% of r²SCAN+rVV10's value."}, {"quantity": "barrier, from the bound precursor to the saddle", "eV": {"r²SCAN+rVV10": 1.09, "optB88-vdW": 1.25, "rev-vdW-DF2": 1.21, "r²SCAN+rVV10 on a finer k-mesh": 1.1}, "agreement": "The slab's 3 methods with dispersion span 0.16 eV, or 15% of r²SCAN+rVV10's value."}, {"quantity": "that top less the same reaction's on the clean face, each from its own reactants apart, in its own cell and at its own best site, which needn't be the same one", "eV": {"r²SCAN+rVV10": 4.27, "optB88-vdW": 3.3, "rev-vdW-DF2": 3.87}, "agreement": "The slab's 3 methods with dispersion agree on the sign, and span 0.97 eV, or 23% of r²SCAN+rVV10's value."}, {"quantity": "reaction energy with all the products on the surface, from the layer and the gas apart", "eV": {"r²SCAN+rVV10": -0.09, "optB88-vdW": 0.04, "rev-vdW-DF2": 0.22, "r²SCAN+rVV10 on a finer k-mesh": -0.07}, "agreement": "The slab's 3 methods with dispersion disagree on the sign, and span 0.31 eV, about a value near zero."}], "states": [{"state": "the reaction's top", "energy_eV": 0.36, "lengths_Å": {"C158–H162": 1.62, "H162–Ru81": 1.64, "C158–Ru76": 3.02}, "height_of_its_Ru_above_the_undisturbed_layer's_highest_heavy_atom_Å": 1.4, "bonded_neighbours_Å": {"Ru76": "9 Ru at 2.56 to 2.71", "Ru81": "H162 1.64, C158 2.09, 9 Ru at 2.64 to 2.78", "C158": "H163 1.09, C159 1.42, Ru81 2.09", "H162": "Ru81 1.64"}, "bader_charges_e": {"Ru76": 0.02, "Ru81": 0.12, "C158": -0.29, "H162": -0.02}, "work_function_eV": 4.12, "dipole_e_Å": 0.89}, {"state": "the products on the surface", "energy_eV": -0.09, "lengths_Å": {"C158–H162": 2.45, "H162–Ru81": 1.84, "C158–Ru76": 2.72}, "height_of_its_Ru_above_the_undisturbed_layer's_highest_heavy_atom_Å": 1.2, "bonded_neighbours_Å": {"Ru76": "9 Ru at 2.56 to 2.72", "Ru81": "H162 1.84, C158 2.07, 9 Ru at 2.61 to 2.81", "C158": "H163 1.09, C159 1.43, Ru81 2.07", "H162": "Ru81 1.84, Ru86 1.84, Ru82 1.86"}, "bader_charges_e": {"Ru76": 0.05, "Ru81": 0.21, "C158": -0.35, "H162": -0.21}, "work_function_eV": 4.04, "dipole_e_Å": 0.95}], "positions_Å": {"the reaction's top": "Ru76 12.12 0.77 12.29; Ru81 10.87 3.10 12.47; Ru157 11.32 3.60 16.79; C158 10.76 2.40 14.44; C159 11.76 2.05 15.39; C160 11.36 1.43 16.62; C161 12.95 2.83 15.54; H162 10.29 3.82 13.83; H163 9.79 2.03 14.74; H164 12.13 0.97 17.23; H165 10.40 0.92 16.66; H166 13.78 2.42 16.11; H167 13.21 3.50 14.72; C168 9.57 3.65 17.58; O169 8.55 3.58 18.11; C170 11.65 5.47 16.50; O171 12.01 6.56 16.51; C172 12.26 3.58 18.40; O173 12.85 3.52 19.39"}}], "not_searched": ["No attack on the inhibitor was searched, since none of the usual sorts suits it and this precursor."], "rates": {"celsius": [150, 250, 350], "gas_pressure_Pa": 10, "log10_collisions_with_a_site_per_second": [4.2, 4.2, 4.1], "the_whole_molecule": {"vibrations": "estimated", "entropy_of_adsorption_J_per_mol_K_at_250_C_and_1_bar": -184, "desorption": {"log10_prefactor_per_second_at_250_C": 17.6, "arrhenius_activation_energy_eV_at_250_C": {"r²SCAN+rVV10": 0.61, "rev-vdW-DF2": 0.49, "optB88-vdW": 0.74}, "log10_rate_constant_per_second": {"r²SCAN+rVV10": [10.2, 11.6, 12.6], "rev-vdW-DF2": [11.7, 12.8, "at once"], "optB88-vdW": [8.8, 10.5, 11.6], "spread": [2.9, 2.3, null]}}, "log10_share_of_sites_taken_if_it_did_not_react": {"r²SCAN+rVV10": [-6.0, -7.5, -8.4], "rev-vdW-DF2": [-7.4, -8.6, -9.4], "optB88-vdW": [-4.5, -6.3, -7.4], "spread": [2.9, 2.3, 2.0]}}, "reactions": [{"equation": "Ru(tmm)(CO)₃ → Ru(tmm)(CO)₂* + CO*"}, {"equation": "Ru(tmm)(CO)₃ → C₇H₅O₃Ru* + H*, by C–H scission", "note": "By r²SCAN+rVV10 at 150 °C its H could return within a second, so its rate holds only if that H is carried off.", "vibrations": "estimated", "over_its_transition_state_from_the_bound_molecule": {"log10_prefactor_per_second_at_250_C": 12.1, "arrhenius_activation_energy_eV_at_250_C": {"r²SCAN+rVV10": 0.87, "rev-vdW-DF2": 0.99, "optB88-vdW": 1.04}, "log10_rate_constant_per_second": {"r²SCAN+rVV10": [1.7, 3.7, 5.0], "rev-vdW-DF2": [0.3, 2.5, 4.1], "optB88-vdW": [-0.3, 2.1, 3.7], "spread": [2.0, 1.6, 1.3]}}, "log10_reverse_rate_constant_per_second": {"r²SCAN+rVV10": [8.0, 9.0, 9.6], "rev-vdW-DF2": [8.9, 9.7, 10.2], "optB88-vdW": [9.1, 9.9, 10.4], "spread": [1.1, 0.9, 0.8]}, "log10_chance_that_a_colliding_molecule_reacts_before_it_leaves": {"r²SCAN+rVV10": [-8.5, -8.0, -7.5], "rev-vdW-DF2": [-11.4, -10.3, -9.5], "optB88-vdW": [-9.0, -8.4, -7.9], "spread": [2.9, 2.3, 2.0]}, "log10_rate_per_site_per_second_if_it_were_the_only_reaction": {"r²SCAN+rVV10": [-4.3, -3.8, -3.4], "rev-vdW-DF2": [-7.1, -6.1, -5.3], "optB88-vdW": [-4.8, -4.2, -3.7], "spread": [2.8, 2.3, 1.9]}}]}}, "on_the_layer_with_one_molecule_missing": {"the_layer_alone": {"room_above_the_roomiest_site_Å": 4.0, "work_function_eV": 3.91, "dipole_e_Å": 1.08}, "binding": {"value": {"quantity": "adsorption energy of the whole precursor, which is negative where it binds", "eV": {"r²SCAN+rVV10": -3.35, "optB88-vdW": -2.81, "rev-vdW-DF2": -2.82, "r²SCAN+rVV10 on a finer k-mesh": -3.35}, "agreement": "The slab's 3 methods with dispersion agree on the sign, and span 0.54 eV, or 16% of r²SCAN+rVV10's value."}, "held_by": "bonding of its C to the face's Ru, bonding of its Ru to an inhibitor's N, bonding of its Ru to the face's Ru and bonding of its O to the face's Ru", "shortest_distances_Å": {"its Ru to an inhibitor's N": 2.13, "its C to the face's Ru": 1.93}, "height_of_its_Ru_above_the_undisturbed_layer's_highest_heavy_atom_Å": -0.5, "bader_charge_of_the_bound_molecule_e": -0.64}, "reactions": [{"sort": "scission of its Ru–CO bond", "equation": "Ru(tmm)(CO)₃ → Ru(tmm)(CO)₂* + CO*", "outcome": "DFT converged a saddle.", "doubts": ["Some of these results are doubtful; see the notes after them."], "values": [{"quantity": "energy of the saddle, from the layer and the gas apart", "eV": {"r²SCAN+rVV10": -3.16, "optB88-vdW": -2.54, "rev-vdW-DF2": -2.6, "r²SCAN+rVV10 on a finer k-mesh": -3.15}, "agreement": "The slab's 3 methods with dispersion agree on the sign, and span 0.62 eV, or 20% of r²SCAN+rVV10's value."}, {"quantity": "barrier, from the bound precursor to the saddle", "eV": {"r²SCAN+rVV10": 0.19, "optB88-vdW": 0.27, "rev-vdW-DF2": 0.22, "r²SCAN+rVV10 on a finer k-mesh": 0.2}, "agreement": "The slab's 3 methods with dispersion span 0.08 eV, or 42% of r²SCAN+rVV10's value."}, {"quantity": "that top less the same reaction's on the clean face, each from its own reactants apart, in its own cell and at its own best site, which needn't be the same one", "eV": {"r²SCAN+rVV10": 0.78, "optB88-vdW": 0.6, "rev-vdW-DF2": 0.74}, "agreement": "The slab's 3 methods with dispersion agree on the sign, and span 0.18 eV, or 23% of r²SCAN+rVV10's value."}, {"quantity": "reaction energy with all the products on the surface, from the layer and the gas apart", "eV": {"r²SCAN+rVV10": -3.37, "optB88-vdW": -2.72, "rev-vdW-DF2": -2.77, "r²SCAN+rVV10 on a finer k-mesh": -3.37}, "agreement": "The slab's 3 methods with dispersion agree on the sign, and span 0.65 eV, or 19% of r²SCAN+rVV10's value."}], "states": [{"state": "the reaction's top", "energy_eV": -3.16, "lengths_Å": {"Ru143–C158": 2.86, "Ru143–Ru82": 2.77, "C158–Ru82": 1.88}, "height_of_its_Ru_above_the_undisturbed_layer's_highest_heavy_atom_Å": -0.8, "bonded_neighbours_Å": {"Ru82": "C158 1.88, 10 Ru at 2.67 to 2.79", "Ru143": "C154 1.86, C156 2.00, C145 2.18, C144 2.19, C146 2.26, Ru81 2.63, Ru86 2.77, Ru82 2.77", "C158": "O159 1.18, Ru82 1.88, Ru78 2.51"}, "bader_charges_e": {"Ru82": 0.1, "Ru143": 0.64, "C158": 0.73}, "work_function_eV": 4.04, "dipole_e_Å": 0.94}, {"state": "the products on the surface", "energy_eV": -3.37, "lengths_Å": {"Ru143–C158": 3.87, "Ru143–Ru82": 2.7, "C158–Ru82": 3.07}, "height_of_its_Ru_above_the_undisturbed_layer's_highest_heavy_atom_Å": -0.8, "bonded_neighbours_Å": {"Ru82": "10 Ru at 2.58 to 2.75", "Ru143": "C154 1.86, C156 2.00, C145 2.20, C144 2.21, C146 2.27, Ru81 2.62, Ru82 2.70, Ru86 2.77", "C158": "O159 1.16, Ru83 1.85"}, "bader_charges_e": {"Ru82": -0.03, "Ru143": 0.59, "C158": 0.88}, "work_function_eV": 4.13, "dipole_e_Å": 0.87}], "notes_on_the_results": {"doubts": ["Its saddle wasn't followed down to the reactants and the products.", "Its own way in had a hump, which isn't counted, since in the learned potential another pose gets to the face more easily. No path between the two was searched.", "The search moved inhibitors by up to 2.5 Å across the face, and the energies include that. No barrier to those moves was calculated, so the layer may block more than this shows."]}}, {"sort": "scission of one of its C–H bonds", "equation": "Ru(tmm)(CO)₃ → C₇H₅O₃Ru* + H*, by C–H scission", "outcome": "DFT converged a saddle, which in the learned potential leads from the whole precursor to the products. On the way in between the inhibitors, the potential found no hump that lay above both its own top of the reaction and a level 1.1 eV under the gas.", "values": [{"quantity": "energy of the saddle, from the layer and the gas apart", "eV": {"r²SCAN+rVV10": -2.87, "optB88-vdW": -2.29, "rev-vdW-DF2": -2.36, "r²SCAN+rVV10 on a finer k-mesh": -2.87}, "agreement": "The slab's 3 methods with dispersion agree on the sign, and span 0.58 eV, or 20% of r²SCAN+rVV10's value."}, {"quantity": "barrier, from the bound precursor to the saddle", "eV": {"r²SCAN+rVV10": 0.48, "optB88-vdW": 0.52, "rev-vdW-DF2": 0.46, "r²SCAN+rVV10 on a finer k-mesh": 0.49}, "agreement": "The slab's 3 methods with dispersion span 0.06 eV, or 12% of r²SCAN+rVV10's value."}, {"quantity": "that top less the same reaction's on the clean face, each from its own reactants apart, in its own cell and at its own best site, which needn't be the same one", "eV": {"r²SCAN+rVV10": 1.05, "optB88-vdW": 0.6, "rev-vdW-DF2": 0.91}, "agreement": "The slab's 3 methods with dispersion agree on the sign, and span 0.45 eV, or 43% of r²SCAN+rVV10's value."}, {"quantity": "reaction energy with all the products on the surface, from the layer and the gas apart", "eV": {"r²SCAN+rVV10": -3.3, "optB88-vdW": -2.72, "rev-vdW-DF2": -2.77, "r²SCAN+rVV10 on a finer k-mesh": -3.3}, "agreement": "The slab's 3 methods with dispersion agree on the sign, and span 0.58 eV, or 18% of r²SCAN+rVV10's value."}], "states": [{"state": "the reaction's top", "energy_eV": -2.87, "lengths_Å": {"C144–H148": 1.67, "H148–Ru91": 1.62, "C144–Ru91": 2.12}, "height_of_its_Ru_above_the_undisturbed_layer's_highest_heavy_atom_Å": -0.5, "bonded_neighbours_Å": {"Ru91": "H148 1.62, C144 2.12, 9 Ru at 2.65 to 2.79", "C144": "H149 1.09, C145 1.45, Ru91 2.12, Ru86 2.14", "H148": "Ru91 1.62"}, "bader_charges_e": {"Ru91": 0.11, "C144": -0.3, "H148": -0.04}, "work_function_eV": 3.93, "dipole_e_Å": 1.05}, {"state": "the products on the surface", "energy_eV": -3.3, "lengths_Å": {"C144–H148": 2.76, "H148–Ru91": 1.77, "C144–Ru91": 2.09}, "height_of_its_Ru_above_the_undisturbed_layer's_highest_heavy_atom_Å": -0.5, "bonded_neighbours_Å": {"Ru91": "H148 1.77, C144 2.09, 9 Ru at 2.60 to 2.82", "C144": "H149 1.10, C145 1.45, Ru91 2.09, Ru86 2.15", "H148": "Ru91 1.77, Ru92 1.81, Ru96 1.90"}, "bader_charges_e": {"Ru91": 0.21, "C144": -0.35, "H148": -0.21}, "work_function_eV": 3.99, "dipole_e_Å": 0.99}], "positions_Å": {"the reaction's top": "Ru76 12.16 0.78 12.31; Ru81 10.85 3.12 12.36; Ru86 9.45 5.46 12.48; Ru87 6.73 5.42 12.28; Ru91 8.15 7.79 12.44; Ru143 9.78 3.58 14.86; C144 8.83 6.68 14.12; C145 8.02 5.70 14.82; C146 8.46 4.99 15.98; C147 6.64 5.49 14.39; H148 8.10 8.18 14.01; H149 9.65 7.07 14.72; H150 7.67 4.45 16.50; H151 9.11 5.54 16.67; H152 6.16 4.65 14.89; H153 6.08 6.40 14.58; C154 9.96 2.62 16.45; O155 10.11 2.02 17.42; C156 11.00 4.87 15.43; O157 11.62 5.67 15.97; C158 11.25 2.28 14.05; O159 11.96 1.41 14.53"}}], "not_searched": ["No attack on the inhibitor was searched, since none of the usual sorts suits it and this precursor."], "note_on_the_rates": "The bound precursor hardly leaves at these temperatures, so its metal is taken up however slowly it then reacts.", "rates": {"celsius": [150, 250, 350], "gas_pressure_Pa": 10, "log10_collisions_with_a_site_per_second": [4.2, 4.2, 4.1], "the_whole_molecule": {"vibrations": "estimated", "entropy_of_adsorption_J_per_mol_K_at_250_C_and_1_bar": -213, "desorption": {"log10_prefactor_per_second_at_250_C": 19.1, "arrhenius_activation_energy_eV_at_250_C": {"r²SCAN+rVV10": 3.33, "rev-vdW-DF2": 2.8, "optB88-vdW": 2.8}, "log10_rate_constant_per_second": {"r²SCAN+rVV10": [-20.6, -13.0, -7.8], "rev-vdW-DF2": [-14.3, -7.9, -3.6], "optB88-vdW": [-14.2, -7.8, -3.5], "spread": [6.4, 5.2, 4.3]}}, "log10_share_of_sites_taken_if_it_did_not_react": {"r²SCAN+rVV10": [0.0, 0.0, 0.0], "rev-vdW-DF2": [0.0, 0.0, 0.0], "optB88-vdW": [0.0, 0.0, 0.0], "spread": [0.0, 0.0, 0.0]}}, "reactions": [{"equation": "Ru(tmm)(CO)₃ → Ru(tmm)(CO)₂* + CO*", "note": "By r²SCAN+rVV10 at 150 °C its product mostly falls back, so its rate rests on the assumed further step, and would be higher if that is quicker, as when its parts move apart on the metal or one of them desorbs.", "vibrations": "estimated", "over_its_transition_state_from_the_bound_molecule": {"log10_prefactor_per_second_at_250_C": 12.9, "log10_rate_constant_per_second": {"r²SCAN+rVV10": [10.8, 11.2, 11.5], "rev-vdW-DF2": [10.4, 10.9, 11.2], "optB88-vdW": [9.9, 10.4, 10.8], "spread": [0.9, 0.8, 0.7]}}, "log10_rate_per_site_per_second_if_it_were_the_only_reaction": {"r²SCAN+rVV10": [0.6, 0.6, 0.5], "rev-vdW-DF2": [-0.3, -0.1, -0.1], "optB88-vdW": [-0.8, -0.6, -0.4], "spread": [1.4, 1.2, 0.9]}}, {"equation": "Ru(tmm)(CO)₃ → C₇H₅O₃Ru* + H*, by C–H scission", "note": "By r²SCAN+rVV10 at 150 °C its H could return within a second, so its rate holds only if that H is carried off.", "vibrations": "estimated", "over_its_transition_state_from_the_bound_molecule": {"log10_prefactor_per_second_at_250_C": 12.8, "arrhenius_activation_energy_eV_at_250_C": {"r²SCAN+rVV10": 0.36, "rev-vdW-DF2": 0.34, "optB88-vdW": 0.4}, "log10_rate_constant_per_second": {"r²SCAN+rVV10": [8.5, 9.4, 9.9], "rev-vdW-DF2": [8.8, 9.6, 10.1], "optB88-vdW": [8.1, 9.0, 9.6], "spread": [0.7, 0.6, 0.5]}}, "log10_reverse_rate_constant_per_second": {"r²SCAN+rVV10": [7.9, 8.8, 9.4], "rev-vdW-DF2": [8.2, 9.0, 9.6], "optB88-vdW": [8.0, 8.9, 9.5], "spread": [0.3, 0.2, 0.2]}, "log10_chance_that_a_colliding_molecule_reacts_before_it_leaves": {"r²SCAN+rVV10": [0.0, 0.0, 0.0], "rev-vdW-DF2": [0.0, 0.0, 0.0], "optB88-vdW": [0.0, 0.0, 0.0], "spread": [0.0, 0.0, 0.0]}, "log10_rate_per_site_per_second_if_it_were_the_only_reaction": {"r²SCAN+rVV10": [4.2, 4.2, 4.1], "rev-vdW-DF2": [4.2, 4.2, 4.1], "optB88-vdW": [4.2, 4.2, 4.1], "spread": [0.0, 0.0, 0.0]}}]}}, "run_times": ["annealing of the layer with the learned potential PET-MAD and D3(BJ), 2 runs (142 to 156 atoms): 283 to 558 s each on 16 vCPUs (AMD EPYC, Intel Xeon).", "search for the precursor's poses on the layer with the learned potential PET-MAD and D3(BJ), 2 runs (159 to 173 atoms): 813 to 1,115 s each on 16 vCPUs (AMD EPYC).", "search for the precursor's reaction in the layer with the learned potential PET-MAD and D3(BJ), 4 runs (159 to 173 atoms): 1,812 to 4,000 s each on 16 vCPUs (AMD EPYC, Intel Xeon).", "r²SCAN+rVV10 relaxation of a molecule in the DFT code, with the learned potential PET-MAD choosing the steps (17 atoms): 42 s on 8 vCPUs (AMD EPYC).", "r²SCAN+rVV10 single point of a molecule in the DFT code, with a search for lower electronic states, 2 runs (17 atoms): 45 to 130 s each on 8 vCPUs (AMD EPYC, Intel Xeon).", "r²SCAN+rVV10 relaxation, with the learned potential PET-MAD choosing the steps, 21 runs (142 to 173 atoms): 93 to 2,654 s each on 16 vCPUs (AMD EPYC, Intel Xeon).", "anneals by molecular dynamics, and relaxations with a learned potential, and not DFT, 9 runs (159 to 173 atoms): 131 to 241 s each on one shared H100.", "r²SCAN+rVV10 single point, with a search for lower electronic states, 15 runs (142 to 173 atoms): 1,605 to 6,354 s each on 16 vCPUs (AMD EPYC, Intel Xeon).", "r²SCAN+rVV10 search for a saddle in the DFT code, with the learned potential PET-MAD choosing the steps, 8 runs (159 to 173 atoms): 685 to 3,357 s each on 16 vCPUs (AMD EPYC, Intel Xeon).", "r²SCAN+rVV10 held relaxation, with the learned potential PET-MAD choosing the steps (173 atoms): 492 s on 16 vCPUs (AMD EPYC).", "rev-vdW-DF2 single point, with a search for lower electronic states, 15 runs (142 to 173 atoms): 816 to 2,711 s each on 16 vCPUs (AMD EPYC, Intel Xeon).", "optB88-vdW single point, with a search for lower electronic states, 14 runs (142 to 173 atoms): 929 to 4,064 s each on 16 vCPUs (AMD EPYC, Intel Xeon).", "r²SCAN+rVV10 single point, with a search for lower electronic states, 9 runs (156 to 173 atoms): 924 to 2,029 s each on 60 vCPUs (AMD EPYC, Intel Xeon).", "rev-vdW-DF2 single point of a molecule in the DFT code, with a search for lower electronic states (17 atoms): 36 s on 8 vCPUs (AMD EPYC).", "optB88-vdW single point of a molecule in the DFT code, with a search for lower electronic states (17 atoms): 38 s on 8 vCPUs (AMD EPYC).", "a run of the DFT code that needed more memory (173 atoms): 2,712 s on 16 vCPUs (Intel Xeon).", "optB88-vdW single point, with a search for lower electronic states (173 atoms): 659 s on 32 vCPUs (AMD EPYC).", "r²SCAN+rVV10 single point, with a search for lower electronic states, 6 runs (142 to 159 atoms): 1,239 to 2,557 s each on 32 vCPUs (AMD EPYC, Intel Xeon)."]}